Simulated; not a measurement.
{"formula": "SrLa4Al4TiO15", "space_group": "Cmmm", "property": "band gap under pressure", "method": {"name": "r²SCAN, from cells of slightly less and more volume with the shape and atoms relaxed, at 0 K", "program": "dft", "known_error": "In our tests of r²SCAN on nine mostly stiff crystals without moments, the gap's dE/d ln V was on average 1.0 eV from the measured one and its dE/dP 7 meV per GPa, though a soft crystal's error per GPa can be many times that."}, "notes": ["The remaining notes are on the crystal's structure and ground state.", "In a wide-gap oxide of Ti, V, Nb, Ta, Mo or W, the gap in r²SCAN is typically 0 to 15% below the measured edge of absorption, by our tests."], "structure": {"cell": {"a": 5.378, "b": 26.954, "c": 3.822}, "sites": [["Sr", "2a", 0, 0, 0], ["La", "4i", 0, 0.2, 0], ["La", "4i", 0, 0.3973, 0], ["Al", "4j", 0, 0.1013, 0.5], ["Al", "4j", 0, 0.2992, 0.5], ["Ti", "2c", 0.5, 0, 0.5], ["O", "2b", 0.5, 0, 0], ["O", "4f", 0.25, 0.25, 0.5], ["O", "4i", 0, 0.1031, 0], ["O", "4i", 0, 0.2998, 0], ["O", "8q", 0.2485, 0.4478, 0.5], ["O", "8q", 0.2487, 0.3491, 0.5]], "relaxed_in": "r²SCAN", "starting_structure": "a calculated one from the Alexandria database"}, "values": {"gap_slope_with_pressure_meV_per_GPa": 14.3, "gap_slope_with_log_volume_eV": -2.94, "least_direct_gap_slope_with_log_volume_eV": null, "hydrostatic_bulk_modulus_GPa": 205}, "ground_state": {"method": "r²SCAN", "program": "dft", "energy_above_hull_meV_per_atom": 9, "band_gap_eV": 3.09, "magnetic_order": "none"}, "notes_on_the_results": {"notes": ["With 2% less and more volume (steps of 0.02 in ln V), and the shape and atoms relaxed, the pressure changes by +4.28 and −3.93 GPa, which is a bulk modulus of 205 GPa. Each 1% of volume changes a by 0.34%, b by 0.33% and c by 0.33%.", "The r²SCAN gap changes by +59 meV when squeezed and by −58 meV when stretched, so dE/d ln V is −2.94 eV and dE/dP is 14.3 meV per GPa.", "The least direct gap is given no slope, since the cell folds the bands of a smaller one."]}, "run_times": {"this_property": ["r²SCAN relaxation in a fixed cell, 6 runs (25 atoms, 140 k-points): from 15 s (2 steps) to 31 s (5 steps) on 16 vCPUs (AMD EPYC), summing to 2.4 min.", "r²SCAN single point with band energies, 3 runs (25 atoms, 30 k-points, bands at 39 k-points): 9 to 10 s each on 16 vCPUs (AMD EPYC), summing to 29 s.", "Together these used 46 vCPU-minutes."]}}